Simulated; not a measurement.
{"formula": "Ca2BiF", "space_group": "P2_1/c", "property": "spin–orbit splittings at the band edges", "method": {"name": "r²SCAN with spin–orbit coupling", "program": "dft", "known_error": "In our tests on 11 semiconductors with no atom heavier than tellurium, r²SCAN's split-off energies were typically 5% under the measured ones (in Carrier and Wei, arXiv:cond-mat/0403409), while its gaps are usually too narrow, and its spin splittings have had only one test against measurement (Sakano et al., arXiv:1205.3005)."}, "notes": ["The bands, and so the gap, were made self-consistent with spin–orbit coupling, with no atom moved.", "The crystal has an inversion, which with time reversal keeps every level twofold, so no band's spins are split.", "Coordinates of k are in the reciprocal axes of the conventional cell.", "The remaining notes are on the crystal's structure and ground state.", "Without spin–orbit coupling, the gap in r²SCAN+rVV10 of a compound of Pb, Bi or Po can be far wider than the real one, as it is in PbTe and Bi₂Te₃.", "With spin–orbit coupling a gap in r²SCAN+rVV10 is usually too narrow, so it needn't be nearer the real one than the gap without."], "values": {"r²SCAN_gap_without_the_coupling_eV": 1.5, "r²SCAN_gap_with_the_coupling_eV": 1.08, "valence_top_at": "Γ", "conduction_bottom_at": "zone-boundary point k = (0.5, 0, 0)", "valence_spin_splitting_meV": 0, "valence_spin_splitting_coefficient_α_eV_Å": 0, "conduction_spin_splitting_meV": 0, "conduction_spin_splitting_coefficient_α_eV_Å": 0}, "structure": {"cell": {"a": 9.001, "b": 6.67, "c": 7.064, "beta": 101.91}, "sites": [["Ca", "4e", 0.0428, 0.2398, 0.3807], ["Ca", "4e", 0.3574, 0.5064, 0.2185], ["Bi", "4e", 0.2821, 0.5113, 0.688], ["F", "4e", 0.0993, 0.0449, 0.6561]], "relaxed_in": "r²SCAN+rVV10", "starting_structure": "a calculated one from the Alexandria database"}, "ground_state": {"method": "r²SCAN+rVV10", "program": "dft", "energy_above_hull_meV_per_atom": 18, "magnetic_order": "none"}, "notes_on_the_results": {"notes": ["Without the coupling, neither edge is a threefold level that lies clear of the other bands, so no split-off energy is given."]}, "run_times": {"this_property": ["r²SCAN single point (16 atoms, 24 k-points): 14 s on 4 vCPUs (AMD EPYC).", "r²SCAN single point (16 atoms, 90 k-points): 11 s on 16 vCPUs (AMD EPYC).", "r²SCAN single point with band energies (16 atoms, 24 k-points, bands at 74 k-points): 17 s on 16 vCPUs (AMD EPYC).", "r²SCAN single point with band energies, 2 runs (16 atoms, 24 k-points): 17 s (bands at 10 k-points) and 24 s (bands at 22 k-points) on 4 vCPUs (AMD EPYC).", "r²SCAN+SOC single point with band energies (16 atoms, 24 k-points, with a search for the band edges over many further k-points): 21 s on 16 vCPUs (AMD EPYC).", "Together these used 17 vCPU-minutes."]}}